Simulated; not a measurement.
{"formula": "CsBr", "space_group": "Pm-3m", "property": "the electronic and static permittivities, Born charges and optical vibrations at Γ", "method": {"name": "the dielectric response, starting from the crystal as relaxed in PBEsol", "program": "our DFT code", "run_in": "PBEsol", "as_run": ["Our DFT code calculated the response to a field and the vibrations at Γ by perturbation theory in PBEsol, for the relaxed crystal."], "by_quantity": ["birefringence: PBEsol, of the electrons alone, at long wavelengths; in size", "refractive index: PBEsol, of the electrons alone, at long wavelengths"], "in_general": "Perturbation theory gives the electronic permittivity and, except in most magnets, the Born charges. Where it can't take the ground state's functional, another stands in. Harmonic vibrations give the ions' part. Against measurements, r²SCAN's electronic permittivity was typically 5% off (HSE06's 2%), at worst 31% high or 66% low, and the top frequency 3%. Across 120 crystals, r²SCAN's static permittivity was typically 4% off below 20, and 21% above. Our DFT code gives the electrons' response and force constants. A repeat uses VASP. Our own scripts take slopes where runs give only forces or Berry phases, impose symmetry and sum rules, find the modes, and apply Gonze and Lee's formulas."}, "notes": ["Our DFT code calculated the response to a field and the vibrations at Γ by perturbation theory in PBEsol, for the relaxed crystal."], "values": {"electronic_permittivity": 3.19, "static_permittivity": 8.0, "refractive_index": 1.786, "birefringence": 0, "lowest_optical_vibration_at_Γ_in_cm⁻¹": 69, "highest_vibration_at_Γ_without_the_longitudinal_shift_in_cm⁻¹": 69, "highest_vibration_at_Γ_with_the_longitudinal_shift_in_cm⁻¹": 109}, "structure": {"cell": {"a": 4.242}, "sites": [["Cs", "1a", 0, 0, 0], ["Br", "1b", 0.5, 0.5, 0.5]], "relaxed_in": "PBEsol", "starting_structure": "a measured one from the Crystallography Open Database"}, "notes_on_the_results": {"notes": ["Electronic permittivity ε∞, with the ions held: 3.19. Well below the gap and above the vibrations, the mean gives a refractive index of 1.786.", "Born charges in e, as means over directions: Cs +1.33, Br −1.33.", "Static permittivity, with the ions free and the cell held: 8.01. The ions' part comes from the vibration at 69 cm⁻¹, whose kinetic energy is 62% Br and 38% Cs.", "Optical vibrations at Γ, without the longitudinal shift, in cm⁻¹: 69* (×3). Those marked * are infrared-active. With the field that a long polar wave brings, the highest frequency in any direction is 109 cm⁻¹."]}, "run_times": {"this_calculation": ["Our DFT code, PBEsol DFPT Γ-point phonons, permittivity and Born charges with their ground state (2 atoms, 108 k-points, 144-point k-mesh for the field's response in a reduced basis): 9 s on 4 vCPUs (Intel Xeon)."]}}